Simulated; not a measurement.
{"formula": "Mg6In3Al", "space_group": "P-3m1", "property": "Bader charges", "method": {"name": "r²SCAN, with Bader's analysis of the density", "program": "our DFT code", "known_error": "In our tests on over 100 crystals, our DFT code's and VASP's mean charges of an element differed by 0.01 e in the median, and by about 0.3 e at most, in perchlorates, where our DFT code's match a calculation with all the electrons."}, "notes": ["Sites are numbered by element in the order of the structure's list, and are given only where an element's atoms differ by 0.05 e or more.", "A Bader charge is not an oxidation state: in a salt it's usually smaller, and in an alloy it also counts how the atoms share the space.", "Our own script averages the atoms' charges, and gives any maximum of the density on a bond between two like atoms of a non-metal or metalloid to those atoms.", "Electrons between the atoms, as in an electride, count as an atom's unless the density has a maximum there."], "structure": {"cell": {"a": 3.255, "c": 24.568}, "sites": [["Mg", "2d", "1/3", "2/3", 0.1008], ["Mg", "2d", "1/3", "2/3", 0.4066], ["Mg", "2d", "1/3", "2/3", 0.7954], ["In", "1a", 0, 0, 0], ["In", "2c", 0, 0, 0.3056], ["Al", "1b", 0, 0, 0.5]], "relaxed_in": "r²SCAN", "starting_structure": "a calculated one from the Alexandria database"}, "values": {"mean_charges_e": {"Mg": 0.9, "In": -1.29, "Al": -1.54}, "charges_of_unlike_sites_e": {"Mg1": 0.66, "Mg2": 1.38, "Mg3": 0.67, "In1": -1.34, "In2": -1.26}, "mean_basin_volumes_Å3": {"Mg": 13.7, "In": 36.0, "Al": 35.3}}, "ground_state": {"method": "r²SCAN", "program": "our DFT code", "energy_above_hull_meV_per_atom": 94, "magnetic_order": "none"}, "run_times": {"this_property": ["Our DFT code, r²SCAN single point with Bader charges (10 atoms, 450 k-points): 21 s on 4 vCPUs (AMD EPYC)."]}}